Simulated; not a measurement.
{"material": "amorphous SiO₂/largely crystalline HfO₂ with an oxide layer of 50% Ga and 50% In", "family": "dipole layers between amorphous silica and largely crystalline hafnia", "design": {"dopant": "Ga", "codopant": "In", "share": 50}, "added_cations_1e14_per_cm2": {"Ga": 3.63, "In": 3.63}, "method": "Learned potentials made this structure. NEP89 quenched the two films, and PET-MAD relaxed them, and then, with every mass set to 25 u, melted the middle of the stack at 5000 K, held it at 3200 K for 4.5 ps, cooled it to 1400 K in 9 ps and then to 100 K, and relaxed it. r²SCAN at 500 eV (PAW, Γ point, dipole correction) then relaxed it for up to 12 steps, towards 0.12 eV/Å. Atoms tagged 0 stayed where the potentials put them, and those tagged 2 moved as one body. The undoped stacks' and crystalline oxides' values were calculated beforehand in the DFT code, with the same PAW files. A threshold shift is the vacuum step of a blank, which is the same stack with a layer of HfO₂, less this stack's.", "check_against_measurements": "This method missed its check: for six elements, differences between mean shifts were 0.32 V off, where 0.25 was allowed and predicting no change gives 0.44. That supports a large change's direction, and not its size. The other quantities are unchecked. No measured shift was compared for Ga. No measured shift was compared for In.", "limits": "There is no silicon channel, gate metal or fixed charge, and the layer was put at the interface by hand. The potentials have no explicit long-range electrostatics. PET-MAD's energies favour large dipoles more than r²SCAN's do, so it probably exaggerates differences between layers. The slab's free faces can set its gap. The melt's height is fixed by an assumed volume for each oxide, which the added thickness mostly repeats.", "note": "This is one small glass. Its step scatters from glass to glass by 0.6 to 1.2 V, depending on the layer, so only the mean of many is a prediction. A state's shares are as the DFT code divides it among the atoms, and another division would give other shares.", "zero_of_the_shifts": "The blank only adds HfO₂ to HfO₂, which should shift nothing, yet its vacuum step lies 0.26 ± 0.05 V from that of the stack with no layer, for an unknown cause. So the zero of these shifts is unsure by about that much, and those from the blank were mostly more negative than the measured ones. This layer's mean shift is negative from the blank and positive from the stack with no layer, so the calculation doesn't show which way it moves a threshold.", "threshold_shift_of_all_cells_V": {"mean": -0.091, "standard_error": 0.069, "cells": 128, "mean_from_the_stack_with_no_layer": 0.173}, "r2SCAN": {"vacuum_step_hafnia_less_silica_eV": -1.619, "slab_gap_eV": 3.452, "highest_filled_state_shares": {"Si": 0.04, "O": 0.95, "Hf": 0.0, "Ga": 0.0, "In": 0.01}, "lowest_empty_state_shares": {"Si": 0.04, "O": 0.56, "Hf": 0.08, "Ga": 0.08, "In": 0.24}, "threshold_shift_V": -0.473, "largest_force_left_eV_per_angstrom": 0.108, "dopants": {"Ga": {"effective_coordination_number": 4.11, "oxygen_bond_angstrom": 1.866, "share_of_its_oxygens_on_Si": 0.47, "share_of_its_oxygens_on_Hf": 0.47}, "In": {"effective_coordination_number": 4.82, "oxygen_bond_angstrom": 2.149, "share_of_its_oxygens_on_Si": 0.52, "share_of_its_oxygens_on_Hf": 0.57}}, "Si_O_Si_bridges": 40, "oxygens_on_one_Si": 16, "O_O_bonds": 0}, "structure_from_the_learned_potentials": {"cell_angstrom": [10.5, 10.5, 29.0], "elements": "Si O Si Si Si O O O O Si O O Si O O O O O Si O O Si O O Si Si O Si O Si O O O O Si O O Si O Si O O O Si Si O Si Si Si O Si O O O Si O O O O O O O O Si O O O O O Si O O O Hf Hf Hf Hf Hf Hf O Hf O Hf O O O O O Hf Hf O O O O Hf O O O Hf O O O O O Hf O O O O Hf Hf Hf Hf O O O O O O O O Hf O Hf O O O Hf O O O O Hf O O O O Hf O Hf O O Hf O O Ga Ga O O O O O In O O Ga In O O Ga In O In O", "tags": "11110110001110111110001100100110001001000111100100111100011001000011011112122121111121212221122221111212121121221211221111211221112211222222122211111111111111111111", "positions_angstrom": [[9.295, 8.902, 11.969], [8.96, 1.806, 12.358], [6.478, 8.167, 11.887], [2.32, 7.292, 9.667], [8.864, 7.868, 6.501], [10.026, 5.289, 11.51], [1.648, 4.302, 12.548], [5.533, 2.681, 6.838], [7.373, 4.471, 6.198], [2.384, 2.802, 9.054], [7.338, 8.918, 16.706], [9.38, 3.41, 10.06], [5.434, 3.611, 14.345], [10.433, 10.126, 8.729], [4.655, 10.147, 10.547], [8.548, 1.099, 9.912], [9.231, 8.103, 10.525], [3.018, 1.518, 9.787], [8.054, 7.446, 9.582], [9.747, 3.645, 5.549], [7.304, 3.575, 8.642], [9.928, 2.061, 5.929], [6.815, 6.781, 12.762], [10.393, 10.046, 11.999], [4.35, 5.27, 8.958], [6.373, 3.944, 7.349], [2.668, 8.42, 10.785], [0.784, 9.171, 7.717], [3.167, 4.187, 8.839], [0.941, 3.686, 13.861], [1.665, 6.019, 10.391], [6.188, 0.344, 5.819], [8.029, 0.079, 7.665], [1.421, 7.861, 8.402], [0.98, 4.725, 11.101], [2.064, 2.247, 7.59], [4.922, 0.519, 8.172], [5.698, 3.512, 11.173], [10.311, 8.581, 6.58], [8.949, 4.845, 6.331], [3.718, 6.763, 9.038], [7.029, 3.41, 14.853], [4.948, 8.51, 12.343], [8.568, 4.454, 9.174], [4.535, 0.968, 9.681], [1.906, 10.106, 7.034], [2.13, 1.106, 6.457], [8.525, 2.364, 10.958], [5.07, 1.144, 6.672], [5.334, 5.141, 7.69], [7.225, 0.006, 16.294], [8.422, 0.476, 15.343], [5.392, 2.167, 10.322], [8.037, 5.844, 9.786], [7.746, 10.481, 6.059], [3.649, 1.097, 5.874], [9.071, 6.394, 5.826], [5.14, 4.812, 10.357], [5.204, 3.482, 12.729], [9.815, 1.931, 7.558], [0.899, 1.515, 5.458], [7.695, 9.206, 12.297], [9.45, 4.824, 7.888], [9.256, 0.728, 8.497], [8.181, 7.773, 7.986], [7.981, 8.925, 5.619], [4.994, 5.138, 14.788], [7.3, 3.422, 11.324], [8.751, 1.072, 5.342], [3.719, 9.36, 11.605], [6.651, 7.918, 10.282], [1.297, 3.398, 10.145], [2.403, 1.26, 19.93], [7.149, 9.077, 23.229], [3.679, 5.585, 19.278], [8.899, 6.493, 22.13], [5.396, 1.241, 22.128], [3.998, 2.507, 19.557], [5.397, 6.49, 22.131], [5.087, 7.658, 15.565], [6.97, 5.3, 19.468], [10.202, 8.565, 16.227], [8.32, 4.531, 16.326], [1.871, 9.134, 19.727], [1.896, 10.372, 23.598], [8.827, 6.031, 19.96], [0.152, 5.084, 21.651], [4.258, 1.342, 17.966], [0.148, 9.08, 23.23], [1.897, 6.491, 22.134], [0.144, 10.333, 21.646], [1.625, 5.563, 17.467], [1.948, 6.221, 20.051], [3.646, 10.328, 21.644], [0.148, 3.827, 23.232], [7.149, 2.354, 21.84], [1.895, 2.678, 23.655], [5.381, 6.494, 20.034], [1.345, 3.574, 17.094], [7.397, 0.817, 17.755], [9.648, 2.958, 16.388], [8.899, 7.928, 23.657], [1.092, 9.946, 14.595], [5.397, 10.37, 23.6], [6.994, 10.3, 19.496], [0.149, 7.61, 21.84], [10.424, 0.31, 18.156], [0.102, 3.658, 18.74], [8.896, 10.37, 23.604], [3.462, 10.08, 19.27], [8.899, 1.242, 22.129], [3.648, 9.077, 23.228], [10.417, 9.537, 19.704], [1.897, 7.931, 23.658], [5.245, 4.068, 19.548], [7.004, 6.585, 17.818], [7.15, 10.327, 21.644], [3.647, 7.603, 21.842], [5.367, 1.02, 20.09], [8.752, 0.975, 20.041], [2.855, 9.789, 17.169], [3.952, 0.99, 16.119], [0.147, 2.361, 21.837], [8.844, 7.72, 17.528], [0.765, 2.049, 13.728], [7.148, 7.604, 21.841], [8.894, 5.119, 23.601], [1.03, 10.278, 16.584], [7.654, 3.873, 18.116], [5.355, 9.174, 18.742], [5.398, 2.678, 23.654], [3.644, 5.076, 21.648], [0.219, 5.701, 19.118], [1.856, 7.03, 14.502], [7.145, 5.078, 21.646], [3.647, 2.354, 21.84], [5.396, 5.119, 23.604], [3.646, 3.826, 23.231], [8.899, 2.678, 23.657], [1.895, 1.243, 22.126], [1.879, 1.623, 16.422], [5.398, 7.929, 23.654], [7.148, 3.825, 23.229], [1.897, 5.12, 23.611], [9.754, 7.818, 13.185], [1.19, 0.373, 12.981], [0.485, 8.147, 14.57], [4.092, 6.703, 17.707], [5.71, 0.184, 15.767], [4.436, 2.598, 15.11], [10.492, 7.743, 18.746], [9.516, 5.812, 17.256], [3.112, 6.356, 15.879], [9.829, 4.197, 14.107], [2.907, 10.371, 12.561], [5.629, 7.845, 17.362], [8.897, 5.857, 13.076], [2.95, 3.753, 18.434], [7.888, 6.082, 15.016], [6.146, 6.601, 14.54], [9.083, 2.164, 18.362], [1.743, 4.13, 15.191], [8.884, 2.162, 14.313], [8.412, 8.904, 19.253]]}, "structure_after_r2SCAN": {"cell_angstrom": [10.5, 10.5, 29.0], "elements": "Si O Si Si Si O O O O Si O O Si O O O O O Si O O Si O O Si Si O Si O Si O O O O Si O O Si O Si O O O Si Si O Si Si Si O Si O O O Si O O O O O O O O Si O O O O O Si O O O Hf Hf Hf Hf Hf Hf O Hf O Hf O O O O O Hf Hf O O O O Hf O O O Hf O O O O O Hf O O O O Hf Hf Hf Hf O O O O O O O O Hf O Hf O O O Hf O O O O Hf O O O O Hf O Hf O O Hf O O Ga Ga O O O O O In O O Ga In O O Ga In O In O", "tags": "11110110001110111110001100100110001001000111100100111100011001000011011112122121111121212221122221111212121121221211221111211221112211222222122211111111111111111111", "positions_angstrom": [[9.313, 8.732, 11.952], [8.876, 1.689, 12.285], [6.496, 8.015, 11.865], [2.322, 7.29, 9.659], [8.864, 7.868, 6.501], [10.061, 5.229, 11.411], [1.659, 4.161, 12.466], [5.533, 2.681, 6.838], [7.373, 4.471, 6.198], [2.384, 2.802, 9.054], [7.539, 8.374, 16.463], [9.372, 3.346, 10.031], [5.526, 3.251, 14.265], [10.433, 10.126, 8.729], [4.704, 10.141, 10.543], [8.489, 1.071, 9.878], [9.243, 8.045, 10.465], [3.06, 1.55, 9.816], [8.051, 7.403, 9.555], [9.747, 3.645, 5.549], [7.304, 3.575, 8.642], [9.928, 2.061, 5.929], [6.797, 6.569, 12.649], [10.387, 9.899, 11.99], [4.35, 5.27, 8.958], [6.373, 3.944, 7.349], [2.683, 8.43, 10.764], [0.784, 9.171, 7.717], [3.167, 4.187, 8.839], [0.981, 3.455, 13.742], [1.71, 6.012, 10.414], [6.188, 0.344, 5.819], [8.029, 0.079, 7.665], [1.421, 7.861, 8.402], [1.018, 4.685, 11.05], [2.064, 2.247, 7.59], [4.922, 0.519, 8.172], [5.717, 3.475, 11.135], [10.311, 8.581, 6.58], [8.949, 4.845, 6.331], [3.718, 6.763, 9.038], [7.12, 3.038, 14.707], [4.978, 8.402, 12.293], [8.581, 4.427, 9.171], [4.564, 0.964, 9.677], [1.906, 10.106, 7.034], [2.13, 1.106, 6.457], [8.484, 2.327, 10.918], [5.07, 1.144, 6.672], [5.334, 5.141, 7.69], [7.448, -0.543, 16.038], [8.661, -0.094, 15.098], [5.485, 2.147, 10.243], [8.036, 5.807, 9.79], [7.746, 10.481, 6.059], [3.649, 1.097, 5.874], [9.071, 6.394, 5.826], [5.127, 4.788, 10.364], [5.198, 3.275, 12.662], [9.815, 1.931, 7.558], [0.899, 1.515, 5.458], [7.722, 9.01, 12.328], [9.45, 4.824, 7.888], [9.256, 0.728, 8.497], [8.181, 7.773, 7.986], [7.981, 8.925, 5.619], [5.082, 4.762, 14.769], [7.326, 3.467, 11.325], [8.751, 1.072, 5.342], [3.798, 9.3, 11.574], [6.645, 7.862, 10.25], [1.258, 3.386, 10.068], [2.654, 0.658, 19.669], [7.39, 8.443, 22.973], [3.889, 4.977, 19.005], [9.14, 5.859, 21.874], [5.637, 0.607, 21.872], [4.261, 1.905, 19.293], [5.638, 5.856, 21.875], [5.17, 7.328, 15.401], [7.196, 4.712, 19.208], [10.424, 8.064, 16.042], [8.516, 4.088, 16.049], [2.102, 8.552, 19.426], [2.136, 9.738, 23.343], [9.051, 5.437, 19.714], [0.393, 4.45, 21.395], [4.511, 0.756, 17.695], [0.389, 8.446, 22.974], [2.138, 5.857, 21.879], [0.385, 9.7, 21.39], [1.898, 5.004, 17.304], [2.184, 5.618, 19.817], [3.886, 9.695, 21.388], [0.389, 3.193, 22.976], [7.39, 1.72, 21.584], [2.136, 2.044, 23.399], [5.603, 5.882, 19.781], [1.589, 2.999, 16.883], [7.617, 0.258, 17.503], [9.819, 2.428, 16.14], [9.14, 7.294, 23.401], [1.2, 9.567, 14.408], [5.638, 9.736, 23.344], [7.237, 9.723, 19.238], [0.39, 6.976, 21.584], [10.66, -0.221, 17.934], [0.332, 3.094, 18.478], [9.136, 9.736, 23.348], [3.705, 9.494, 18.992], [9.14, 0.608, 21.873], [3.889, 8.443, 22.972], [10.656, 8.962, 19.446], [2.138, 7.297, 23.402], [5.491, 3.469, 19.264], [7.217, 6.007, 17.554], [7.39, 9.693, 21.388], [3.888, 6.969, 21.586], [5.605, 0.41, 19.834], [8.971, 0.405, 19.784], [3.118, 9.24, 16.904], [4.188, 0.441, 15.84], [0.388, 1.728, 21.581], [9.055, 7.178, 17.279], [0.781, 1.82, 13.552], [7.389, 6.97, 21.585], [9.135, 4.486, 23.345], [1.276, 9.733, 16.392], [7.901, 3.33, 17.847], [5.595, 8.591, 18.518], [5.638, 2.044, 23.398], [3.885, 4.443, 21.392], [0.446, 5.15, 18.878], [2.026, 6.679, 14.312], [7.386, 4.444, 21.39], [3.888, 1.72, 21.584], [5.636, 4.485, 23.348], [3.887, 3.192, 22.975], [9.14, 2.044, 23.401], [2.136, 0.609, 21.87], [2.105, 1.091, 16.187], [5.639, 7.295, 23.399], [7.389, 3.192, 22.973], [2.138, 4.487, 23.355], [9.786, 7.565, 13.065], [1.274, 0.144, 12.896], [0.628, 7.758, 14.331], [4.314, 6.121, 17.475], [5.965, -0.287, 15.459], [4.582, 2.162, 14.987], [10.713, 7.166, 18.511], [9.761, 5.293, 16.996], [3.217, 5.853, 15.677], [9.911, 3.988, 14.074], [3.037, 10.299, 12.586], [5.816, 7.277, 17.159], [8.857, 5.588, 12.936], [3.188, 3.138, 18.182], [7.951, 5.722, 14.852], [6.204, 6.247, 14.412], [9.28, 1.629, 18.103], [1.917, 3.75, 15.026], [9.06, 1.69, 14.227], [8.645, 8.326, 19.007]]}, "run_times": ["melt and quench of 2 cells with the learned potential PET-MAD, 64 runs (164 atoms): 2,065 to 4,685 s each on 4 vCPUs (AMD EPYC, Intel Xeon).", "r²SCAN relaxation, 128 runs (164 atoms): 97 to 764 s each on 16 vCPUs (AMD EPYC, Intel Xeon).", "HSE06 single point, 4 runs (164 atoms): 404 to 773 s each on 16 vCPUs (AMD EPYC, Intel Xeon)."]}